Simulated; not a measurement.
{"title": "Selective deposition: binding and first reactions of WCl₅ [tungsten pentachloride] on TiN(111), with a full layer of O in the places of the next N, and H on one O in three", "notation": "A star marks what is bound to the surface.", "series": [{"series": "Selective deposition: WCl₅ [tungsten pentachloride] on each surface", "what_changes": "the surface"}, {"series": "Selective deposition: each precursor on TiN(111), with a full layer of O in the places of the next N, and H on one O in three", "what_changes": "the precursor"}], "method": {"slab": "The slab was cut from the bulk crystal, with 7 atomic layers, of which 4 are Ti. The lowest 3 are held at the bulk's places. A held layer of O covers its back. For this record DFT relaxed all but the 48 held atoms of the slab's 112 (Ti₄₈N₃₆H₄O₂₄), in a periodic cell of 10.35 by 10.35 Å at 120° (0.93 nm²) that is 30 Å high.", "dft": "Plane-wave PAW DFT, with a cutoff of 540 eV (around which the plane waves fade out), a 3×3 mesh of k-points shifted from Γ by 0.5 and 0.5 of a step, Gaussian smearing of 0.2 eV and a dipole correction. Each gas is one molecule in a box, at the same cutoff. Structures were converged on r²SCAN+rVV10's own forces, to 0.03 eV/Å unless a doubt says otherwise, by our optimiser, in which a learned potential only chooses the next point. Each energy is then a single point with a search for lower electronic states, magnetic ones included. The values in optB88-vdW, rev-vdW-DF2 and RPBE are such single points on r²SCAN+rVV10's structures, and not those methods' own minima or saddles. RPBE has no dispersion term, so can put a state that dispersion binds, as it does a large adsorbed molecule, far too high.", "search_for_poses": "Poses of the whole molecule were proposed by the learned potential PET-MAD-S 1.6.0 and another learned potential, from 208 starts and by brief heating. DFT relaxed 6 of the lowest. The bound state is the lowest that stayed whole, of those and of the reactions' own starts, and a lower one may exist.", "search_for_reactions": "The sorts of reaction were chosen by rule, from the molecule's groups and the face's sites. Each was searched with the potential PET-MAD (PET-MAD-S 1.6, learned from r²SCAN without spin), with D3(BJ) added, from many docked starts at a few sites of each kind and from the lowest poses, by climbing from half-made bonds and by driving them. DFT followed the likeliest paths of the likeliest sorts, going by their tops and by how firmly their products are held. A product is its own path's, and a lower one may lie at another site. No barrier was searched for between the gas, the bound state and a path's own start. A lower path, or another reaction altogether, may exist.", "warnings": "The optimiser's points go through the program's interface for dynamics, which can warn of a trajectory's energy whenever the search jumps to an unrelated structure. A real change of electronic state at a given structure shows against its single point, and is then listed as a doubt.", "states": "All of these are r²SCAN+rVV10's, unless a key names another method. An atom's number is its place in the cell, and a bonded neighbour is any atom within about 1.3 times the sum of the covalent radii, which at a saddle can be a mere contact. An imaginary wavenumber is from DFT's curvature along a direction that the optimiser's model gave, so its size is a lower limit. Atoms' moments are Hirshfeld's. Where a molecule has no bound empty level, its LUMO is a state of its box. The dipole is the whole cell's, and is positive where its positive end is on top. Lists of vibrations hold the other atoms still, and so can give a smaller imaginary one. Positions are those of the molecule and the atoms that hold it, with the vacuum along +z."}, "known_errors": ["This method's transition states missed our check against measurements: r²SCAN+rVV10 put 18 of 19, mostly of small molecules on silicon and metals, lower against the gas than experiments do, and was off by 0.38 eV on average (76% of their mean size, or 3.7 decades in a rate at 250 °C), and rev-vdW-DF2 by 0.30 eV (59%). A second check judged r²SCAN+rVV10's mean errors by pass marks that we fixed beforehand. Its measurements are mostly of small molecules, and its desorptions mostly of weakly bound ones, near 200 K. The 55 free-energy barriers to desorption from metals were 22% off, mostly too high, which passes, but is no better than guessing one value for all (rev-vdW-DF2 was 30% off, mostly too low, and misses). Without Au and Ag r²SCAN+rVV10's error is 32%, which would miss. The 31 on bare oxides and graphite were 18% off, which passes (rev-vdW-DF2 was 29% off, and misses). The 20 prefactors of desorption were 1.5 decades off, mostly too high, which only just passes, but is no better than guessing one value for all. The 16 free-energy barriers to a first reaction on metals were 26% off, mostly too low, which misses (rev-vdW-DF2 was 26% off, mostly too low, and misses). The 14 free-energy barriers to a layer's decomposition on metals were 51% off, mostly too high, which misses, and is no better than guessing one value for all (rev-vdW-DF2 was 50% off, and misses). The worst was four times too high, in a perfect layer that left its fragments no free site, and 3 more layers gave no value. The 10 chances that a precursor reacts at a collision were 4.2 decades off, too high in 8, which misses, and is no better than guessing one value for all (rev-vdW-DF2 was 4.0 decades off, too high in 8, and misses). About half of those references are our estimates from the dose that saturates a face, whereas the calculation is for its best site. The 12 chances that H₂ or CH₄ reacts at a collision with a metal were 1.6 decades off, too high in 12, which passes (rev-vdW-DF2 was 1.0 decades off, too high in 10, and passes). The 43 full layers' densities were 27% off, which misses. On metals the outcome was right for 42 of 43 molecules that react on heating, and 18 of 27 that leave whole, which misses. Another 5 of its slowest cases hadn't ended. No rate was checked for a precursor of Mo, Ru or Hf, on a native oxide, or for any precursor on a layer.", "In r²SCAN+rVV10, 39 bound states moved by 0.02 eV on average (1% of the binding), and by 0.2 eV at most. The tops of 34 fastest reactions moved by 0.11 eV (11% of the barrier): four were lower by 0.1 to 0.5 eV, and three were higher, the worst by 0.8 and 1.2 eV. Once a slower reaction's top fell by 0.5 eV, which made it the fastest. Both searches share their potentials and their rules for sites, so they can miss the same path.", "Outside the rates, energies are electronic ones, extrapolated to no smearing, with no zero-point, thermal or entropy terms and no spin–orbit coupling. They hold for this slab and coverage, and the slab's size wasn't varied for this case.", "The face is one ideal slab, without steps, defects or impurities other than any that its description names, and it carries one such molecule in each cell.", "These are calculated steps on ideal slabs, and no forecast of whether or where a film grows, even where the methods agree. A rule that we built on such steps called 22 of 50 published cases of selective deposition rightly (44%), where always saying “no selectivity” gets 25.", "Our oxidised TiN ends in a closed, ordered layer, in which each O is bonded to three Ti, with no terminal OH or open Ti. In r²SCAN+rVV10 at 250 °C, eight inhibitors reacted 3 to 26 decades more slowly on it than on our amorphous TiO₂, so a real, disordered oxide on TiN may be far more reactive."], "doubts": ["The full, ordered layer is an idealised ending.", "Some of these results are doubtful; see the notes after them."], "binding": {"value": {"quantity": "adsorption energy, which is negative where it binds. With its sign turned it's the barrier to desorption, if none lies in the way of adsorption", "eV": {"r²SCAN+rVV10": -1.6, "optB88-vdW": -1.45, "rev-vdW-DF2": -1.22, "RPBE": -0.13}, "agreement": "The slab's 3 methods with dispersion agree on the sign, and span 0.38 eV, or 24% of r²SCAN+rVV10's value. RPBE, without dispersion, has the same sign as r²SCAN+rVV10."}, "relaxed_poses_above_the_lowest_in_r²SCAN+rVV10_eV": "0.00, 0.23, 0.23, 0.23, 0.27, 0.42. These are the relaxations' own energies, before any search for a lower magnetic state.", "held_by": "its charge, as an ion, with 4 hydrogen bonds between its Cl and the face's H", "shortest_distances_Å": {"its Cl to the face's H": 1.94}, "its_most_stretched_bond": "W–Cl, by 4%", "states": {"the surface alone": {"bonded_neighbours_Å": {"H86": "O85 0.96", "H89": "O88 0.96"}, "bader_charges_e": {"H86": 0.61, "H89": 0.61}, "work_function_eV": 3.53, "dipole_e_Å": 1.23}, "the free molecule": {"bonded_neighbours_Å": {"W113": "Cl118 2.23, Cl117 2.23, Cl115 2.24, Cl114 2.31, Cl116 2.31", "Cl114": "W113 2.31", "Cl116": "W113 2.31"}, "bader_charges_e": {"W113": 2.25, "Cl114": -0.49, "Cl116": -0.49}, "moments_muB": {"molecule": 1.0, "W113": 0.74}, "homo_lumo_gap_eV": {"r²SCAN+rVV10": 0.53}}, "the bound molecule": {"bonded_neighbours_Å": {"H86": "O91 1.00", "H89": "O88 1.00", "W113": "Cl115 2.21, Cl118 2.30, Cl117 2.30, Cl116 2.39, Cl114 2.41", "Cl114": "W113 2.41", "Cl116": "W113 2.39"}, "bader_charges_e": {"H86": 0.63, "H89": 0.63, "W113": 2.06, "Cl114": -0.6, "Cl116": -0.58, "sum over the atoms from the gas": -0.59}, "moments_muB": {"cell": 1.86, "H86": 0.0, "H89": 0.0, "W113": 1.44, "Cl114": 0.1, "Cl116": 0.11}, "work_function_eV": 5.59, "dipole_e_Å": 0.17}}, "vibrations": {"method": "r²SCAN+rVV10, harmonic, with imaginary wavenumbers written as negative", "moving_atoms": "H4Cl5O2W", "zero_point_energy_less_the_reactants_eV": -0.03, "wavenumbers_per_cm": [3265, 3253, 2911, 2900, 908, 901, 882, 849, 798, 785, 716, 711, 519, 481, 437, 419, 406, 362, 361, 348, 340, 288, 277, 172, 160, 154, 152, 144, 129, 124, 77, 74, 41, 34, 31, 20]}, "positions_Å": "H86 10.44 9.01 16.35; O88 15.51 11.94 15.37; H89 15.42 11.89 16.36; O91 10.35 8.96 15.35; W113 12.93 10.45 18.46; Cl114 10.85 9.26 18.23; Cl115 12.86 10.41 20.68; Cl116 14.99 11.64 18.30; Cl117 14.07 8.53 17.91; Cl118 11.84 12.40 17.91"}, "reactions": [{"sort": "exchange of its Cl with the face's O–H", "equation": "O–H* + WCl₅ → O–WCl₄* + HCl", "outcome": "All the structures that it had calculated, on any proposed path, were then linked to their near neighbours. The top that is given is the highest structure on the lowest such chain from the whole molecule to a product of this sort, perhaps at another site. That product is the one given on the surface. Any doubts or notes on a saddle or a path are the first search's. The by-product was then taken away and the rest relaxed by DFT, with no saddle for its leaving searched for.", "doubts": ["Its top is the highest structure on the lowest way through all that DFT's search calculated, and may be no true saddle.", "Some of these results are doubtful; see the notes after them."], "values": [{"quantity": "barrier, from the bound molecule to the approximate top", "eV": {"r²SCAN+rVV10": 0.95, "optB88-vdW": 0.93, "rev-vdW-DF2": 0.97, "RPBE": 1.16}, "agreement": "The slab's 3 methods with dispersion span 0.04 eV, or 4% of r²SCAN+rVV10's value."}, {"quantity": "energy of the approximate top, from the reactants apart", "eV": {"r²SCAN+rVV10": -0.65, "optB88-vdW": -0.52, "rev-vdW-DF2": -0.25, "RPBE": 1.04}, "agreement": "The slab's 3 methods with dispersion agree on the sign, and span 0.40 eV, or 62% of r²SCAN+rVV10's value. RPBE, without dispersion, has the opposite sign to r²SCAN+rVV10."}, {"quantity": "reaction energy with all the products on the surface, from the reactants apart", "eV": {"r²SCAN+rVV10": -1.07, "optB88-vdW": -0.97, "rev-vdW-DF2": -0.7, "RPBE": 0.5}, "agreement": "The slab's 3 methods with dispersion agree on the sign, and span 0.37 eV, or 35% of r²SCAN+rVV10's value. RPBE, without dispersion, has the opposite sign to r²SCAN+rVV10."}, {"quantity": "reaction energy with the by-product in the gas, from the reactants apart", "eV": {"r²SCAN+rVV10": -0.76, "optB88-vdW": -0.63, "rev-vdW-DF2": -0.44, "RPBE": 0.44}, "agreement": "The slab's 3 methods with dispersion agree on the sign, and span 0.32 eV, or 42% of r²SCAN+rVV10's value. RPBE, without dispersion, has the opposite sign to r²SCAN+rVV10."}, {"quantity": "desorption energy of the by-product, which includes the surface's relaxation afterwards, with no barrier searched for", "eV": {"r²SCAN+rVV10": 0.31, "optB88-vdW": 0.34, "rev-vdW-DF2": 0.26, "RPBE": -0.06}, "agreement": "The slab's 3 methods with dispersion agree on the sign, and span 0.08 eV, or 26% of r²SCAN+rVV10's value. RPBE, without dispersion, has the opposite sign to r²SCAN+rVV10."}], "notes": ["Where two minima follow each other on the path, the saddle between them wasn't located. They can differ in conformation or in bonding."], "states": [{"state": "the approximate top", "lengths_Å": {"H97–Cl118": 1.28, "W113–O95": 2.07, "O96–H97": 4.06, "W113–Cl118": 3.52}, "bonded_neighbours_Å": {"O95": "W113 2.07, Ti80 2.14, Ti75 2.16, Ti83 2.19", "O96": "Ti81 1.93, Ti84 1.97, Ti80 1.98", "H97": "Cl118 1.28", "W113": "O95 2.07, Cl117 2.23, Cl115 2.28, Cl116 2.38, Cl114 2.46", "Cl118": "H97 1.28"}, "bader_charges_e": {"O95": -1.32, "O96": -1.21, "H97": 0.31, "W113": 2.06, "Cl118": -0.29}, "moments_muB": {"cell": 1.97, "O95": 0.03, "O96": 0.0, "H97": 0.0, "W113": 1.54, "Cl118": 0.0}, "work_function_eV": 5.38, "dipole_e_Å": 0.28}, {"state": "the products together on the surface", "bonded_neighbours_Å": {"O95": "W113 1.97, Ti83 2.16, Ti75 2.16, Ti80 2.16", "O96": "Ti81 1.94, Ti84 1.95, Ti80 1.99", "H97": "Cl118 1.29", "W113": "O95 1.97, Cl115 2.25, Cl117 2.25, Cl116 2.40, Cl114 2.45", "Cl118": "H97 1.29"}, "bader_charges_e": {"O95": -1.31, "O96": -1.21, "H97": 0.32, "W113": 2.09, "Cl118": -0.33}, "moments_muB": {"cell": 1.9, "O95": 0.04, "O96": 0.0, "H97": 0.0, "W113": 1.48, "Cl118": 0.0}, "work_function_eV": 5.76, "dipole_e_Å": 0.08}, {"state": "the product without its by-product", "bonded_neighbours_Å": {"O95": "W113 1.97, Ti83 2.15, Ti75 2.16, Ti80 2.16", "O96": "Ti81 1.94, Ti84 1.95, Ti80 1.99", "W113": "O95 1.97, Cl115 2.25, Cl117 2.25, Cl116 2.38, Cl114 2.46"}, "bader_charges_e": {"O95": -1.31, "O96": -1.21, "W113": 2.1}, "moments_muB": {"cell": 1.88, "O95": 0.04, "O96": 0.0, "W113": 1.46}, "work_function_eV": 5.6, "dipole_e_Å": 0.16}], "vibrations_at_its_top": {"method": "r²SCAN+rVV10, harmonic, with imaginary wavenumbers written as negative", "moving_atoms": "H4Cl5O4W", "zero_point_energy_less_the_reactants_eV": -0.13, "wavenumbers_per_cm": [3194, 3123, 2914, 2849, 908, 878, 829, 823, 802, 701, 521, 503, 482, 445, 437, 433, 413, 407, 407, 378, 367, 356, 326, 318, 306, 297, 257, 218, 209, 205, 168, 145, 139, 126, 107, 97, 82, 63, 43, 36, 27, -54]}, "positions_Å": {"the approximate top": "Ti75 -1.77 2.98 14.24; Ti80 -4.27 1.53 14.26; Ti81 -6.89 2.98 14.33; Ti83 -1.71 0.04 14.25; Ti84 -4.30 4.49 14.31; O88 0.03 2.99 15.31; H89 -0.12 3.10 16.30; O95 -2.60 1.52 15.60; O96 -5.18 2.99 15.23; H97 -4.19 4.24 18.96; W113 -2.39 1.40 17.65; Cl114 -3.86 -0.56 17.80; Cl115 -3.22 1.84 19.73; Cl116 -1.10 3.39 17.89; Cl117 -0.66 0.08 18.09; Cl118 -4.74 4.02 17.82", "the product without its by-product": "Ti75 -1.76 3.00 14.21; Ti80 -4.30 1.52 14.23; Ti81 -6.89 2.98 14.34; Ti83 -1.70 0.03 14.23; Ti84 -4.31 4.48 14.33; O88 0.02 3.00 15.32; H89 -0.14 3.12 16.30; O95 -2.58 1.50 15.54; O96 -5.17 2.99 15.25; W113 -2.52 1.54 17.51; Cl114 -3.83 -0.52 17.81; Cl115 -4.21 2.58 18.57; Cl116 -1.23 3.51 17.83; Cl117 -0.86 0.38 18.49"}, "notes_on_the_results": {"doubts": ["By the path's start, O85–H86 parted too. The energies include that."]}}], "rates": {"about": "Rates are by transition-state theory, from each named method's energies on r²SCAN+rVV10's structures, with a value for each temperature. The spread is the range of the methods' logarithms. rev-vdW-DF2 and optB88-vdW are close kin, so their agreement shows little. Gases are ideal, with their translation, rigid rotation, symmetry number and spin. Calculated vibrations are r²SCAN+rVV10's harmonic ones, of the whole molecule and of the surface's light atoms that it engages. A small imaginary one counts as real, and any under 50 cm⁻¹ is raised to that. Every site is taken to cover 0.2 nm², to match the calculated one, to ignore its neighbours and to trap each molecule that strikes it while it's empty. Desorption follows from that by detailed balance. “At once” marks a constant over kT/h, about 10¹³ s⁻¹, where this theory fails and no spread is given. A reaction's rate is how fast an unreacted site is converted for good, if that were its only reaction. A product can fall back until its by-product leaves, or until a further step uses it up, which is assumed to take a second. Only the time that a site spends unreacted is counted, so a rate can exceed that step's. The rate includes the wait for a molecule, so it can't exceed the collisions, and methods that all reach that limit may still differ on the barrier. Tunnelling, other conformers and a weakly bound molecule's free gliding are left out, so the spread isn't the whole error. These are single steps on an ideal face, and not rates of growth.", "celsius": [150, 250, 350, 450], "gas_pressure_Pa": 10, "log10_collisions_with_a_site_per_second": [4.1, 4.1, 4.0, 4.0], "the_whole_molecule": {"vibrations": "calculated", "entropy_of_adsorption_J_per_mol_K_at_250_C_and_1_bar": -206, "desorption": {"log10_prefactor_per_second_at_250_C": 18.6, "arrhenius_activation_energy_eV_at_250_C": {"r²SCAN+rVV10": 1.58, "rev-vdW-DF2": 1.2, "optB88-vdW": 1.43}, "log10_rate_constant_per_second": {"r²SCAN+rVV10": [-0.2, 3.4, 5.8, 7.5], "rev-vdW-DF2": [4.2, 7.0, 8.8, 10.2], "optB88-vdW": [1.6, 4.8, 7.0, 8.6], "spread": [4.4, 3.6, 3.0, 2.7]}}, "log10_share_of_sites_taken_if_it_did_not_react": {"r²SCAN+rVV10": [0.0, -0.1, -1.8, -3.5], "rev-vdW-DF2": [-0.4, -2.9, -4.8, -6.2], "optB88-vdW": [0.0, -0.8, -3.0, -4.6], "spread": [0.4, 2.8, 3.0, 2.7]}}, "reactions": [{"equation": "O–H* + WCl₅ → O–WCl₄* + HCl", "note": "An approximate top stands in for its transition state, so its rate is rough.", "vibrations": "calculated", "over_its_transition_state_from_the_bound_molecule": {"log10_prefactor_per_second_at_250_C": 13.5, "arrhenius_activation_energy_eV_at_250_C": {"r²SCAN+rVV10": 0.9, "rev-vdW-DF2": 0.91, "optB88-vdW": 0.88}, "log10_rate_constant_per_second": {"r²SCAN+rVV10": [2.8, 4.9, 6.3, 7.3], "rev-vdW-DF2": [2.6, 4.7, 6.1, 7.1], "optB88-vdW": [3.1, 5.0, 6.4, 7.4], "spread": [0.5, 0.3, 0.3, 0.3]}}, "log10_reverse_rate_constant_per_second": {"r²SCAN+rVV10": [6.7, 7.6, 8.3, 8.8], "rev-vdW-DF2": [6.3, 7.3, 8.0, 8.5], "optB88-vdW": [6.3, 7.3, 8.0, 8.5], "spread": [0.4, 0.3, 0.3, 0.3]}, "desorption_of_its_by_product": {"log10_prefactor_per_second_at_250_C": 14.1, "arrhenius_activation_energy_eV_at_250_C": {"r²SCAN+rVV10": 0.22, "rev-vdW-DF2": 0.17, "optB88-vdW": 0.25}, "log10_rate_constant_per_second": {"r²SCAN+rVV10": [11.5, 12.0, 12.4, 12.6], "rev-vdW-DF2": [12.0, 12.5, 12.7, 12.9], "optB88-vdW": [11.2, 11.7, 12.1, 12.4], "spread": [0.8, 0.8, 0.6, 0.5]}}, "log10_chance_that_a_colliding_molecule_reacts_before_it_leaves": {"r²SCAN+rVV10": [0.0, 0.0, -0.1, -0.5], "rev-vdW-DF2": [-1.6, -2.3, -2.7, -3.0], "optB88-vdW": [0.0, -0.2, -0.7, -1.2], "spread": [1.6, 2.3, 2.6, 2.5]}, "log10_rate_per_site_per_second": {"r²SCAN+rVV10": [2.8, 4.0, 3.9, 3.5], "rev-vdW-DF2": [2.3, 1.8, 1.3, 1.0], "optB88-vdW": [3.0, 3.8, 3.3, 2.8], "spread": [0.7, 2.2, 2.6, 2.5]}}]}, "notes_on_the_results": {"doubts": ["One of the face's protons moved to, or well towards, another atom under the bound molecule. The binding includes that, and no barrier to it was searched for.", "The bound molecule is an ion, with a Bader charge of -0.6 e and no bond to the face. Its periodic images repel it, so a lone one would bind more strongly."]}, "run_times": ["placing of the adsorbate's starts, by geometry alone: 3 s on 4 vCPUs (Intel Xeon).", "relaxations with a learned potential, and not DFT, 2 runs (118 atoms): 2 to 27 s each on one shared H100.", "anneals by molecular dynamics, and relaxations with a learned potential, and not DFT, 3 runs (116 to 118 atoms): 38 to 82 s each on one shared H100.", "search for poses with the learned potential PET-MAD-S 1.6.0 and D3 (118 atoms): 678 s on 16 vCPUs (AMD EPYC).", "r²SCAN+rVV10 relaxation, with the learned potential PET-MAD choosing the steps, 5 runs (112 atoms): 161 to 318 s each on 16 vCPUs (AMD EPYC, Intel Xeon).", "r²SCAN+rVV10 single point, with a search for lower electronic states, 5 runs (112 atoms): 507 to 1,972 s each on 16 vCPUs (AMD EPYC, Intel Xeon).", "r²SCAN+rVV10 relaxation of a molecule in the DFT code, with the learned potential PET-MAD choosing the steps, 3 runs (2 to 6 atoms): 13 to 269 s each on 8 vCPUs (AMD EPYC, Intel Xeon).", "r²SCAN+rVV10 single point of a molecule in the DFT code, with a search for lower electronic states, 3 runs (2 to 6 atoms): 20 to 47 s each on 8 vCPUs (AMD EPYC, Intel Xeon).", "r²SCAN+rVV10 relaxation, with the learned potential PET-MAD choosing the steps, 10 runs (116 to 118 atoms): 309 to 1,625 s each on 32 vCPUs (AMD EPYC, Intel Xeon).", "r²SCAN+rVV10 single point, with a search for lower electronic states, 13 runs (116 to 118 atoms): 241 to 2,110 s each on 32 vCPUs (AMD EPYC, Intel Xeon).", "search for the step's paths with the learned potential PET-MAD and D3(BJ) (118 atoms): 2,581 s on 32 vCPUs (AMD EPYC).", "r²SCAN+rVV10 search for saddles and their ends in the DFT code, with the learned potential PET-MAD choosing the steps, 2 runs (118 atoms): 10,961 to 48,982 s each on 32 vCPUs (AMD EPYC).", "rev-vdW-DF2 single point of a molecule in the DFT code, with a search for lower electronic states, 3 runs (2 to 6 atoms): 34 to 50 s each on 8 vCPUs (AMD EPYC, Intel Xeon).", "optB88-vdW single point of a molecule in the DFT code, with a search for lower electronic states, 3 runs (2 to 6 atoms): 29 to 52 s each on 8 vCPUs (AMD EPYC, Intel Xeon).", "RPBE single point of a molecule in the DFT code, with a search for lower electronic states, 3 runs (2 to 6 atoms): 28 to 37 s each on 8 vCPUs (Intel Xeon).", "rev-vdW-DF2 single point, with a search for lower electronic states (112 atoms): 263 s on 16 vCPUs (AMD EPYC).", "optB88-vdW single point, with a search for lower electronic states (112 atoms): 258 s on 16 vCPUs (AMD EPYC).", "RPBE single point, with a search for lower electronic states (112 atoms): 255 s on 16 vCPUs (AMD EPYC).", "rev-vdW-DF2 single points on 5 structures in the DFT code, with a search for lower electronic states (118 atoms): 1,541 s on 32 vCPUs (Intel Xeon).", "optB88-vdW single points on 5 structures in the DFT code, with a search for lower electronic states (118 atoms): 2,840 s on 32 vCPUs (Intel Xeon).", "RPBE single points on 5 structures in the DFT code, with a search for lower electronic states (118 atoms): 1,793 s on 32 vCPUs (Intel Xeon).", "search for the lowest product with the learned potential PET-MAD and D3(BJ) (118 atoms): 313 s on 16 vCPUs (Intel Xeon).", "r²SCAN+rVV10 search near a path's top in the DFT code, with the learned potential PET-MAD choosing the steps (118 atoms): 855 s on 32 vCPUs (AMD EPYC).", "rev-vdW-DF2 single point, with a search for lower electronic states, 6 runs (116 to 118 atoms): 194 to 411 s each on 32 vCPUs (AMD EPYC, Intel Xeon).", "optB88-vdW single point, with a search for lower electronic states, 6 runs (116 to 118 atoms): 192 to 615 s each on 32 vCPUs (AMD EPYC, Intel Xeon).", "RPBE single point, with a search for lower electronic states, 6 runs (116 to 118 atoms): 179 to 338 s each on 32 vCPUs (AMD EPYC, Intel Xeon).", "r²SCAN+rVV10 force constants by finite differences in the DFT code, 21 runs (116 to 118 atoms): 1,303 to 5,378 s each on 32 vCPUs (AMD EPYC, Intel Xeon).", "r²SCAN+rVV10 force constants by finite differences in the DFT code, 6 runs (112 atoms): 1,129 to 3,738 s each on 16 vCPUs (AMD EPYC, Intel Xeon).", "r²SCAN+rVV10 force constants by finite differences in the DFT code, 2 runs (2 to 6 atoms): 40 to 351 s each on 8 vCPUs (AMD EPYC)."]}